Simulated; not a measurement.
{"formula": "Ca3Pd2In3Ge", "space_group": "P-62m", "property": "relaxed structure and formation energy", "method": {"name": "r²SCAN", "program": "dft", "known_error": "On alloys and other crystals with few anions or none in our tests, it missed measured formation enthalpies by 0.05 eV per atom and volumes by 1.5% on average. Its competing phases and elements may have used any of our builds. Put on one zero, their energies agreed within 0.13 meV per atom in nine of ten, but about one magnetic run in fifty ended in another state."}, "notes": ["A learned potential took the relaxation's first steps, and DFT finished it. No distortion of lower symmetry was looked for, except any that an order of spins or orbitals brings, so the crystal may be unstable against one.", "The hull is built from a list of measured and predicted phases of these elements, in the same method. Most of those were relaxed by a learned potential and then loosely by DFT, which in a few left the potential's cell as it was.", "In our tests the cohesive energies of 22 transition metals missed by 0.4 eV per atom on average, and a compound carries its elements' errors in proportion.", "The states at the Fermi level are averaged over about 0.1 eV.", "Our list of phases has no other structure of this formula, so none was compared."], "structure": {"cell": {"a": 7.649, "c": 4.101}, "sites": [["Ca", "3f", 0.4036, 0, 0], ["Pd", "2d", "1/3", "2/3", 0.5], ["In", "3g", 0.7333, 0, 0.5], ["Ge", "1a", 0, 0, 0]], "relaxed_in": "r²SCAN", "before_relaxation": {"source": "a calculated one from the Open Quantum Materials Database", "space_group": "P-62m", "cell": {"a": 7.722, "c": 4.124}, "sites": [["Ca", "3f", 0.4024, 0, 0], ["Pd", "2d", "1/3", "2/3", 0.5], ["In", "3g", 0.7321, 0, 0.5], ["Ge", "1a", 0, 0, 0]]}}, "values": {"formation_energy_eV_per_atom": -0.654, "energy_above_hull_meV_per_atom": 89, "cohesive_energy_eV_per_atom": 3.49, "band_gap_eV": 0.0, "states_at_fermi_level_per_eV_per_atom": 0.31, "unenhanced_sommerfeld_coefficient_mJ_per_K2_per_mol_of_atoms": 0.74, "density_g_per_cm3": 5.99, "volume_Å3_per_atom": 23.09, "magnetic_order": "none", "dimensions_of_bonding": 3, "is_polar": false, "nearest_neighbours_Å": {"Pd–In": 2.84, "In–Ge": 2.89, "Ca–Ge": 3.09}, "neighbours": {"Ca": "1 Ge at 3.09 Å, 4 Pd at 3.10 Å and 6 In (2 at 3.25 and 4 at 3.41 Å)", "Pd": "3 In at 2.84 Å and 6 Ca at 3.10 Å", "In": "2 Pd at 2.84 Å, 2 Ge at 2.89 Å, 6 Ca (2 at 3.25 and 4 at 3.41 Å) and 2 In at 3.53 Å", "Ge": "6 In at 2.89 Å and 3 Ca at 3.09 Å"}, "lowest_mixture_of_other_formulas": [{"formula": "CaPdIn2", "space_group": "Cmcm", "share_of_atoms": 0.444, "formation_energy_eV_per_atom": -0.715, "structure_is_from": "the Materials Project"}, {"formula": "CaPdIn", "space_group": "Pnma", "share_of_atoms": 0.333, "formation_energy_eV_per_atom": -0.771, "structure_is_from": "the Materials Project"}, {"formula": "CaGe", "space_group": "Cmcm", "share_of_atoms": 0.222, "formation_energy_eV_per_atom": -0.757, "structure_is_from": "the Materials Project"}], "energy_above_that_mixture_meV_per_atom": 89}, "notes_on_the_results": {"notes": ["The formation energy is relative to fcc Ca, fcc Pd (ferromagnetic in r²SCAN, unlike the real metal; the moments lower that metal by about 10 meV per Pd atom), tetragonal In and diamond Ge.", "No moments survive from a start with parallel spins."]}, "run_times": {"relaxation_and_ground_state": ["The learned potential PET-MAD, first guess at the structure, which DFT may not use (9 atoms): 11 s on 4 vCPUs (AMD EPYC).", "r²SCAN single point, 4 runs (9 atoms): from 19 s (225 k-points, light settings) to 45 s (588 k-points) on 4 vCPUs (Intel Xeon), summing to 2.1 min.", "r²SCAN relaxation (9 atoms, 225 k-points, 4 steps): 35 s on 4 vCPUs (Intel Xeon).", "r²SCAN single point with band energies (9 atoms, 250 k-points, bands at 120 k-points): 17 s on 16 vCPUs (Intel Xeon).", "Together these used 16 vCPU-minutes."]}}